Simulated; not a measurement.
{"formula": "Ti20Si12C", "space_group": "P2/m", "property": "electric field gradients and quadrupole couplings", "method": {"name": "r²SCAN", "program": "dft", "known_error": "In our tests on 74 crystals, 83 quadrupole couplings of various elements lay typically 10% from the measured ones, and within 25% four times in five, though small ones can be far off."}, "notes": ["The gradients are for atoms at rest. Vzz is the tensor's principal value of largest size. A coupling is the size of eQVzz/h, for the isotope's tabulated quadrupole moment Q (Stone, IAEA, INDC(NDS)-0833, 2021). A site's number counts its element's sites in the structure's order."], "caution": "Some of these results are doubtful; see the notes after them.", "structure": {"cell": {"a": 5.124, "b": 12.877, "c": 7.44, "beta": 90}, "sites": [["Ti", "2i", 0, 0.3319, 0], ["Ti", "2j", 0.5, 0.3351, 0], ["Ti", "2k", 0, 0.1653, 0.5], ["Ti", "2l", 0.5, 0.1686, 0.5], ["Ti", "2m", 0.2412, 0, 0.7604], ["Ti", "2n", 0.2522, 0.5, 0.2496], ["Ti", "4o", 0.2412, 0.12, 0.121], ["Ti", "4o", 0.251, 0.3758, 0.6231], ["Si", "2m", 0.2583, 0, 0.4008], ["Si", "2n", 0.2444, 0.5, 0.8913], ["Si", "4o", 0.2483, 0.3028, 0.3024], ["Si", "4o", 0.2538, 0.1989, 0.8015], ["C", "1a", 0, 0, 0]], "relaxed_in": "r²SCAN", "starting_structure": "a guess, made by putting other elements into another crystal's structure, and relaxing or resizing it with learned potentials"}, "values": {"sites": {"Ti1": {"Vzz_1e21_V_per_m2": -1.04, "asymmetry": 0.22, "Vzz_axis": "towards a neighbouring Ti", "isotope": "49Ti", "quadrupole_coupling_size_MHz": 6.18, "highest_NQR_line_MHz": 1.32}, "Ti2": {"Vzz_1e21_V_per_m2": -1.3, "asymmetry": 0.65, "Vzz_axis": "along a (towards a neighbouring Ti)", "isotope": "49Ti", "quadrupole_coupling_size_MHz": 7.76, "highest_NQR_line_MHz": 1.59}, "Ti3": {"Vzz_1e21_V_per_m2": -1.3, "asymmetry": 0.18, "Vzz_axis": "towards a neighbouring Ti", "isotope": "49Ti", "quadrupole_coupling_size_MHz": 7.76, "highest_NQR_line_MHz": 1.66}, "Ti4": {"Vzz_1e21_V_per_m2": -1.44, "asymmetry": 0.64, "Vzz_axis": "along a (towards a neighbouring Ti)", "isotope": "49Ti", "quadrupole_coupling_size_MHz": 8.57, "highest_NQR_line_MHz": 1.76}, "Ti5": {"Vzz_1e21_V_per_m2": 2.77, "asymmetry": 0.61, "Vzz_axis": "at 89° to its shortest bond (to C)", "isotope": "49Ti", "quadrupole_coupling_size_MHz": 16.5, "highest_NQR_line_MHz": 3.4}, "Ti6": {"Vzz_1e21_V_per_m2": -3.48, "asymmetry": 0.18, "Vzz_axis": "along b (towards a neighbouring Si)", "isotope": "49Ti", "quadrupole_coupling_size_MHz": 20.8, "highest_NQR_line_MHz": 4.44}, "Ti7": {"Vzz_1e21_V_per_m2": 2.64, "asymmetry": 0.47, "Vzz_axis": "at 88° to its shortest bond (to C)", "isotope": "49Ti", "quadrupole_coupling_size_MHz": 15.8, "highest_NQR_line_MHz": 3.3}, "Ti8": {"Vzz_1e21_V_per_m2": -3.44, "asymmetry": 0.1, "Vzz_axis": "towards a neighbouring Si", "isotope": "49Ti", "quadrupole_coupling_size_MHz": 20.6, "highest_NQR_line_MHz": 4.4}, "Si1": {"Vzz_1e21_V_per_m2": 3.7, "asymmetry": 0.78}, "Si2": {"Vzz_1e21_V_per_m2": 3.2, "asymmetry": 0.65}, "Si3": {"Vzz_1e21_V_per_m2": 3.38, "asymmetry": 0.82}, "Si4": {"Vzz_1e21_V_per_m2": 3.55, "asymmetry": 0.66}, "C": {"Vzz_1e21_V_per_m2": -0.4, "asymmetry": 0.32}}}, "ground_state": {"method": "r²SCAN", "program": "dft", "energy_above_hull_meV_per_atom": 1, "magnetic_order": "none"}, "notes_on_the_results": {"notes": ["At Ti1, a coarser mesh of k-points changes the gradient by 8%.", "At Ti2, a coarser mesh of k-points changes the gradient by 7%.", "At Ti3, a coarser mesh of k-points changes the gradient by 8%.", "At Ti4, a coarser mesh of k-points changes the gradient by 9%.", "At Si1, Si2, Si3, Si4 and C, a coarser mesh of k-points may change the gradient by up to a quarter, or by 0.04 × 10²¹ V/m² where it is small.", "Where the asymmetry is near 1, Vzz's sign and axis say little."]}, "run_times": {"this_property": ["r²SCAN single point with electric field gradients, 2 runs (33 atoms): 27 s (120 k-points) and 45 s (210 k-points) on 16 vCPUs (AMD EPYC)."]}}